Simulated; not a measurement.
{"formula": "InP", "space_group": "F-43m", "property": "a first look at the mean thermal expansion and, from orthorhombic up, each axis's", "method": {"name": "quasi-harmonic phonons in a learned potential, starting from the crystal as relaxed in r²SCAN+rVV10", "program": "the learned potential PET-OMat", "settings": {"potential": "PET-OMat"}, "run_in": "PET-OMat", "by_quantity": ["bulk modulus: PET-OMat, Reuss's bound at 300 K, on a structure that the potential relaxed and DFT didn't", "Grüneisen parameter, linear thermal expansion: PET-OMat, quasi-harmonic to first order, on a structure that the potential relaxed and DFT didn't, at 300 K", "heat capacity: PET-OMat, quasi-harmonic to first order, at constant pressure, on a structure that the potential relaxed and DFT didn't, at 300 K", "mean linear thermal expansion: PET-OMat, quasi-harmonic to first order, on a structure that the potential relaxed and DFT didn't"], "in_general": "The potential, not DFT, relaxes the crystal, whose phonons are calculated with it pulled and pushed. Grüneisen's relation gives the expansion, at the volume of 0 K. A potential's phonons can change erratically with strain. Which axis expands most is often wrong. The potential gives the forces and stresses. Our own scripts relax the crystal and take its compliance and force constants by finite differences, phonopy interpolates those, and the scripts sum over the modes.", "caveats": ["This first-order formula was chosen here over the full quasi-harmonic one because it matched measured expansions better, and this crystal may have been among those compared."]}, "notes": ["Thermal expansion, quasi-harmonic to first order, in the learned potential PET-OMat, which learned PBE. The potential itself relaxed the crystal, to 26.45 Å³ per atom, and every value here is for that structure, which DFT didn't relax. The phonons are on a dense mesh, with the crystal pulled and pushed a little. It leaves out electrons, spins, defects, melting and other changes of phase, and any anharmonicity beyond the modes' shift with strain."], "values": {"mean_linear_thermal_expansion_at_300_K_by_a_learned_potential_in_10⁻⁶/K": 4.5, "mean_linear_thermal_expansion_from_300_to_1000_K_by_a_learned_potential_in_10⁻⁶/K": 5.2, "mean_Grüneisen_parameter_at_300_K_by_a_learned_potential": 0.55, "thermal_pressure_coefficient_at_300_K_by_a_learned_potential_in_MPa/K": 0.78, "Reuss_bulk_modulus_at_300_K_by_a_learned_potential_in_GPa": "56.8 (and 58.3 at 0 K without vibrations)", "heat_capacity_at_constant_pressure_at_300_K_by_a_learned_potential_in_J/(K·mol_of_atoms)": 22.8, "thermal_expansion_along_a_at_300_K_by_a_learned_potential_in_10⁻⁶/K": 4.5, "thermal_expansion_along_b_at_300_K_by_a_learned_potential_in_10⁻⁶/K": 4.5, "thermal_expansion_along_c_at_300_K_by_a_learned_potential_in_10⁻⁶/K": 4.5}, "structure": {"cell": {"a": 5.886}, "sites": [["In", "4a", 0, 0, 0], ["P", "4c", 0.25, 0.25, 0.25]], "relaxed_in": "r²SCAN+rVV10", "starting_structure": "a measured one from the Crystallography Open Database"}, "notes_on_the_results": {"notes": ["At 300 K the mean linear coefficient is 4.5 × 10⁻⁶/K. The mean coefficient is 0.6 at 100 K, 3.5 at 200 K, 5.0 at 400 K, 5.2 at 500 K, 5.3 at 700 K, 5.4 at 1000 K and 5.5 at 1300 K, and averages 5.2 from 300 to 1000 K. The modes and the stiffness are kept as at 0 K, so a real crystal's coefficient usually rises further when hot.", "At 300 K the coefficient is the mean Grüneisen parameter, 0.55, times the heat capacity, 1.42 J/(K cm³), over three times the bulk modulus, 57.3 GPa by Reuss's bound, all at the volume that zero-point motion gives at 0 K. The first two multiply to the thermal pressure coefficient, by which the pressure rises at fixed volume: 0.78 MPa/K.", "The lower half of the modes, at 89 cm⁻¹ on average and with 89% of their kinetic energy on In, have a Grüneisen parameter of −0.17, and add −0.8 × 10⁻⁶/K to the mean coefficient. For the upper half (299 cm⁻¹, 89% on P) those are 1.38 and 5.3.", "Modes with a negative Grüneisen parameter, which stiffen as the crystal swells, take 2.3 × 10⁻⁶/K from the mean coefficient, which is 34% of what the rest adds. They lie at 63 cm⁻¹ on average, with 86% of their kinetic energy on In.", "Zero-point motion changes the static crystal's volume by +0.42%, and warming to 300 K by a further +0.18%. That takes the bulk modulus from the static crystal's 58.3 GPa to 56.8. The heat capacity at 300 K is 22.8 J/(K·mol of atoms) at constant volume, and 22.8 at constant pressure."]}, "run_times": {"this_calculation": ["The learned potential PET-OMat, relaxation (2 atoms): 12 s on 4 vCPUs (AMD EPYC).", "The learned potential PET-OMat, relaxation, and quasi-harmonic phonons in supercells (2-atom unit cell): 25 s on 4 vCPUs (AMD EPYC).", "Together these used 2.5 vCPU-minutes."]}}